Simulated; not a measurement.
{"property": "capture of carriers at a defect's level", "host": "Hf₀.₅Zr₀.₅O₂ in hafnia's polar orthorhombic form, with Hf and Zr in alternate (001) planes", "formula": "HfZrO4", "space_group": "Pc", "defect": "C on a site of O", "symbol": "C_O", "level": "(+4/+3)", "method": "Every value is calculated by DFT, and not measured, in our plane-wave PAW DFT code. Each is under its method's name: the screened hybrid HSE06; DD-r²SCAN, which is r²SCAN with a share of 1/ε∞ = 0.205 of unscreened exact exchange; the middle-range hybrid HISS; or plain r²SCAN, whose gap is too narrow. The cell has 144 sites, on r²SCAN's lattice, with one mean-value k-point and smooth cutoffs centred on 510 eV (HSE06 and HISS) and 540 eV (DD-r²SCAN and r²SCAN). Each charge's start came from a search of many sites, shapes and spins in r²SCAN and HSE06, on an earlier build. HSE06 relaxed those starts. To find two states that a downhill path joins, one charge's structure is then given the other charge and relaxed. Each method relaxed both states at those spins, and followed each along the line through the minima, with closed shells kept unpolarised. Lower electronic states were searched for at both minima's structures, and not at the other points. The points take a looser SCF tolerance than the default, which moved a test's energy by under 0.2 meV. Where the carrier leaves its orbital on the defect, the difference of the two curves is extended as a straight line. Levels have Kumagai and Oba's correction (Phys. Rev. B 89, 195205), and count from that method's own band edges. The ions beyond the cell are added, as a second vibration that a point charge displaces, to the relaxation energies, Huang–Rhys factors, light, barriers and cross-sections. Cross-sections follow Alkauskas, Yan and Van de Walle (Phys. Rev. B 90, 075202), on each method's anharmonic curves. All take HSE06's electron–phonon coupling with the bands within 26 meV of the edge, uncorrected for the cell's charge, and a point charge's Sommerfeld factor at HSE06's harmonic mean mass. That analysis is by our own code. There is no spin–orbit coupling, dispersion term, vibrational entropy or narrowing of the gap by vibrations.", "lab_check": {"result": "This kind missed most of the marks that were set before it was compared with measurements. Only its levels passed. The figures are HSE06's, mostly for Si, Ge and GaN, and no gate oxide or silicon nitride was checked.", "levels": "Passed in HSE06 and DD-r²SCAN, and missed in the other two. 55 of 57 were found, and missed by 0.13 eV on average (10% of the gap), and by up to 0.67. DD-r²SCAN's missed by 0.13, HISS's by 0.18 and r²SCAN's by 0.28. Differences within a host missed by 0.14 eV, which is 90% of their mean size, though those over 0.2 eV had the right sign in 93% of pairs. The only three in oxides (Ga₂O₃ and ZnO) were all about 0.4 eV too shallow (34 to 71% of their depth). HSE06's gaps of GaN and AlN are 8% too narrow, and the other hybrids' 5 to 16% too wide. Oxides' gaps may be further off.", "relaxation_energies": "Missed. 20 were too large by 0.17 eV on average (53% of the measured mean), as an offset and not a factor, and the other hybrids' were larger still. In GaN about 0.07 eV of that comes from how the measured ones are defined. Changes within a host were good to 28%, and those over 0.1 eV had the right sign in 96% of pairs. Ten phonon energies were 37% too low, largely as they leave out the ions beyond the cell.", "light": "Missed. All 16 energies were too low, by 0.45 eV on average (17%; DD-r²SCAN's missed by 12% and HISS's by 11%) and by up to 1.3 in ZnO, though changes over 0.2 eV within a host all had the right sign. Ten widths in GaN were within 11% on average, but their order was unreliable.", "cross_sections": "Missed badly. 30 of 44 got a value. The 16 that release under three times their relaxation energy were off by a median factor of 10, and by up to 10⁵. The other 14 were off by a median factor of about 6,000, and by up to 10¹⁰ or more, nearly all too low, as were all 7 at attractive centres.", "barriers": "Missed. The cross-sections' own had a value for only 11, which missed by 0.02 eV on average, or as much as their size. Of the 16 classical barriers on the curves, 8 were under 0.1 eV, and the rest were 0.12 to 2.3 eV. So a high barrier or a small cross-section here doesn't show that the real capture is slow."}, "known_error": "A random sample, of 69 levels of 25 defects, was repeated in HSE06 in a cell about twice as large, at one k-point. In gaps over 2 eV the levels moved by 0.3% of the gap on average, the relaxation energies by 1.5% of their mean and the barriers by 5% of theirs. In narrower gaps those were 1.3%, 7% and 27%, the last mostly in a few cases. Cross-sections typically moved under twofold, but at worst by over 10⁵ (in Ge). By the later, fuller set of those repeats, about one in nine distances between the minima, and one in seven Huang–Rhys factors, moved by 10% or more. Searching 26 crossings in all coordinates changed their barriers by about 20% of their mean, and lowered 5 by over 0.1 eV. In a small cell, VASP's HSE06 repeated 172 sums of the two relaxation energies to 0.3% of their mean in the wider gaps, and to 0.5% in the narrower. In one more it ended in another electronic state, and was 55% higher. A barrier that rests on an extended curve is rough. Searching 61 defects again, with three times the random moves, found a lower state at 7 of their 183 stable charges (4%).", "definitions": "Q is the mass-weighted distance along the straight line from the higher charge's minimum (x = 0) to the lower's (x = 1). A charge's relaxation energy is its energy at the other's structure above its own minimum. Its phonon energy is from the cell's curvature along Q about that minimum, and its Huang–Rhys factor counts the phonons in its relaxation. A barrier on the curves is the least classical energy at which the two states meet, with the carrier at its band's edge. Tunnelling or a crossing off the line can make a real activation energy far lower, and a repulsive centre's field adds to it. Marcus's is (released − λ)²/4λ, for the mean relaxation energy λ, where the two are within twofold. A capture is inverted if it releases more than the final charge's relaxation energy. Light's energies are vertical ones, between the level and that band's edge. They're given where they lie in the gap and both charges keep the carrier on the defect, and don't show that it glows. A width is at half height, for a Gaussian. It takes one vibration along the line for all those in the cell, and so is narrower than they would give wherever soft and stiff ones both take part. A cross-section is for direct capture by many phonons alone, into one final structure, and is the coefficient over √(3kT/m), with the density-of-states mass. It leaves out capture through excited or hydrogen-like states, other vibrations, Auger capture and light, so a real one can be far larger. The carrier is taken to be in its band, though many oxides trap holes by themselves. A host's atom between the sites, with an empty site beside it, has sometimes just swung aside by about 1 Å, with its bonds whole. A small v is a vacancy.", "notes_with_values_in_HSE06_unless_they_name_another_method": ["In this host HSE06 traps a hole with no defect, about 0.35 eV from its band's edge. So a defect binds one only by as much as its level is deeper than that."], "band_gap_eV": {"HSE06": 5.62, "DD-r²SCAN": 6.33, "HISS": 6.49, "r²SCAN": 4.47}, "level_above_valence_band_eV": {"HSE06": 2.48, "DD-r²SCAN": 2.74, "HISS": 3.0, "r²SCAN": 1.63}, "distance_between_the_minima_u½Å": {"HSE06": 3.09, "DD-r²SCAN": 3.05, "HISS": 3.15, "r²SCAN": 2.91}, "longest_move_of_an_atom_Å": {"HSE06": 0.2, "DD-r²SCAN": 0.2, "HISS": 0.21, "r²SCAN": 0.19}, "part_of_each_relaxation_energy_from_ions_beyond_the_cell_eV": 0.29, "states": [{"charge": 4, "net_spin_μB": 0, "structure_in_HSE06": "One C lies between the sites, with 2 O at 1.29 to 1.30 Å, 1 Hf at 2.25 Å and 2 Zr at 2.62 to 2.71 Å. A 4-fold site of O is empty, 1.73 Å from the C. Of the host's other atoms, these have drawn together: Zr–O from 3.23 to 2.53 Å.", "relaxation_energy_eV": {"HSE06": 1.45, "DD-r²SCAN": 1.5, "HISS": 1.6, "r²SCAN": 1.31}, "phonon_energy_meV": {"HSE06": 31, "DD-r²SCAN": 32, "HISS": 32, "r²SCAN": 31}, "Huang_Rhys_factor": {"HSE06": 41.0, "DD-r²SCAN": 41.0, "HISS": 45.0, "r²SCAN": 36.0}}, {"charge": 3, "net_spin_μB": 1, "structure_in_HSE06": "One C lies between the sites, with 2 O at 1.38 Å, 1 Hf at 2.26 Å and 2 Zr at 2.32 to 2.73 Å. A 4-fold site of O is empty, 1.59 Å from the C. Of the host's other atoms, these have drawn together: Zr–O from 3.23 to 2.54 Å.", "relaxation_energy_eV": {"HSE06": 1.49, "DD-r²SCAN": 1.55, "HISS": 1.66, "r²SCAN": 1.36}, "phonon_energy_meV": {"HSE06": 36, "DD-r²SCAN": 37, "HISS": 38, "r²SCAN": 36}, "Huang_Rhys_factor": {"HSE06": 37.0, "DD-r²SCAN": 38.0, "HISS": 40.0, "r²SCAN": 34.0}}], "electron_capture": {"reaction": "C_O(+4) + e⁻ → C_O(+3)", "centre": "attractive", "energy_released_eV": {"HSE06": 3.14, "DD-r²SCAN": 3.59, "HISS": 3.49, "r²SCAN": 2.83}, "barrier_rests_on_an_extended_curve_in": "HSE06, DD-r²SCAN, HISS and r²SCAN", "Marcus's_barrier_eV": {"HSE06": 0.47, "DD-r²SCAN": 0.7, "HISS": 0.53, "r²SCAN": 0.42}, "emitted_light_eV": {"HSE06": 1.64, "DD-r²SCAN": 2.04, "HISS": 1.84, "r²SCAN": 1.47}, "its_width_at_0_K_eV": {"HSE06": 0.55, "DD-r²SCAN": 0.57, "HISS": 0.58, "r²SCAN": 0.54}, "absorbed_light_that_frees_the_carrier_eV": {"HSE06": 4.58, "DD-r²SCAN": 5.09, "HISS": 5.09, "r²SCAN": 4.14}, "doubts_on_the_cross_section": "An attractive centre often captures much faster through its hydrogen-like states.", "direct_multiphonon_cross_section_at_300_K_cm²": {"HSE06": 2.1e-19, "DD-r²SCAN": 5.8e-22, "HISS": 3.7e-20, "r²SCAN": 2.5e-18}, "its_range_among_the_hybrids_in_decades": 2.6, "in_HSE06": {"coupling_eV_per_u½Å": 0.024, "coupling_taken_at": "C_O(+3)", "Sommerfeld_factor_at_300_K": 37.0, "coefficient_at_300_K_cm³_per_s": 1.8e-12, "cross_section_cm²": {"150 K": 3.9e-20, "450 K": 1.5e-18}, "its_activation_energy_near_300_K_eV": 0.1}}, "hole_capture": {"reaction": "C_O(+3) + h⁺ → C_O(+4)", "centre": "repulsive", "energy_released_eV": {"HSE06": 2.48, "DD-r²SCAN": 2.74, "HISS": 3.0, "r²SCAN": 1.63}, "barrier_on_the_curves_eV": {"r²SCAN": 0.02}, "Marcus's_barrier_eV": {"HSE06": 0.17, "DD-r²SCAN": 0.24, "HISS": 0.29, "r²SCAN": 0.02}, "emitted_light_eV": {"HSE06": 1.04, "DD-r²SCAN": 1.24, "HISS": 1.4, "r²SCAN": 0.33}, "its_width_at_0_K_eV": {"HSE06": 0.57, "DD-r²SCAN": 0.59, "HISS": 0.6}, "absorbed_light_that_frees_the_carrier_eV": {"HSE06": 3.97, "DD-r²SCAN": 4.29, "HISS": 4.66, "r²SCAN": 3.0}, "doubts_on_the_cross_section": "With the coupling at C_O(+3) instead, HSE06 gives 1.6e-22 cm². A point charge overstates the repulsion of so heavy or weakly screened a carrier.", "direct_multiphonon_cross_section_at_300_K_cm²": {"HSE06": 1.2e-20, "DD-r²SCAN": 1.7e-21, "HISS": 4.1e-22, "r²SCAN": 1.6e-18}, "its_range_among_the_hybrids_in_decades": 1.5, "in_HSE06": {"coupling_eV_per_u½Å": 0.074, "coupling_taken_at": "C_O(+4)", "Sommerfeld_factor_at_300_K": 2e-05, "coefficient_at_300_K_cm³_per_s": 9.1e-14, "cross_section_cm²": {"150 K": 1.5e-22, "450 K": 1.6e-19}, "its_activation_energy_near_300_K_eV": 0.17}}, "agreement_between_methods": {"the_level_lies": {"in the gap's lower half": "HSE06, DD-r²SCAN, HISS and r²SCAN"}, "the_lower_barrier_on_the_curves_is": {"the hole's": "HSE06, DD-r²SCAN, HISS and r²SCAN"}, "the_electron's_capture_is": {"inverted": "HSE06, DD-r²SCAN, HISS and r²SCAN"}, "the_hole's_capture_is": {"inverted": "HSE06, DD-r²SCAN, HISS and r²SCAN"}, "range_of_λ_among_the_hybrids_as_percent_of_its_mean": 10}, "atoms_in_HSE06": {"orbital_that_takes_the_carrier": "By Löwdin's projections at x = 0.5 and one k-point, which can make like atoms differ, it has 44% on C1 (mostly p), 11% on Zr1 (mostly d), 10% on O1 (mostly p), 8% on O2 (mostly p) and 8% on Hf1 (mostly d), and 1% on the half of the atoms that is furthest from the defect.", "bonds_and_near_distances_that_change_most_Å_from_+4_to_+3": ["Zr1–C1 2.623 → 2.316", "Hf3–O2 2.456 → 2.260", "Hf1–O1 2.429 → 2.287", "Hf4–O4 2.246 → 2.125", "O1–C1 1.288 → 1.379", "O2–C1 1.298 → 1.378"], "columns": "atom | place at x = 0, in Å from the defect's middle | move to x = 1, in Å | moments at x = 0 and 1, in μB | Bader charges likewise", "nearest_atoms": ["C1 | 0.20 0.83 0.14 | -0.13 -0.14 0.07 | 0.00 0.43 | 1.14 0.54", "O1 | 1.39 1.23 0.46 | -0.03 -0.08 -0.03 | 0.00 0.10 | -1.31 -1.29", "O2 | -0.73 1.67 0.46 | -0.07 0.08 -0.14 | 0.00 0.10 | -1.34 -1.31", "Hf1 | 1.29 0.10 -1.69 | -0.03 0.06 0.06 | 0.00 0.11 | 2.68 2.67", "O3 | -0.81 -3.04 0.41 | 0.00 0.00 0.00 | 0.00 0.00 | -1.39 -1.39", "Hf2 | -1.51 -2.33 -1.43 | 0.00 0.02 0.00 | 0.00 0.00 | 2.76 2.76", "O4 | -0.39 -0.87 2.23 | -0.02 -0.08 0.15 | 0.00 0.03 | -1.40 -1.39", "O5 | -0.39 -0.87 -2.52 | -0.01 0.01 0.01 | 0.00 0.01 | -1.40 -1.40", "O6 | 0.28 1.84 -2.14 | 0.00 0.02 -0.05 | 0.00 0.01 | -1.36 -1.36", "Zr1 | -2.02 0.09 1.32 | 0.13 0.03 -0.01 | 0.00 0.11 | 2.71 2.67", "O7 | 2.31 -1.08 -0.20 | 0.01 -0.04 0.01 | 0.00 0.00 | -1.40 -1.41", "O8 | -2.72 -1.17 -0.13 | 0.03 0.03 0.01 | 0.00 0.00 | -1.39 -1.39", "Zr2 | 1.03 -2.45 1.41 | -0.02 -0.01 0.01 | 0.00 0.00 | 2.73 2.73", "Zr3 | 0.89 3.18 1.31 | -0.02 -0.08 -0.07 | 0.00 0.02 | 2.72 2.73", "Hf3 | -1.49 2.93 -1.51 | 0.02 0.00 0.01 | 0.00 0.02 | 2.79 2.79", "Hf4 | -1.49 -2.18 3.69 | -0.01 -0.02 0.03 | 0.00 0.01 | 2.80 2.79"]}, "curves_in_HSE06": {"columns": "x | Q in u½Å | the cell's energy in eV above its own minimum, of C_O(+4) | of C_O(+3). Brackets mark a point that the curve leaves out, as one charge's electrons are changing their state there or before it, and a dash one that wasn't obtained.", "points": ["-1.56 | -4.83 | 2.610 | –", "-1.15 | -3.56 | 1.406 | –", "-0.75 | -2.33 | 0.598 | (2.861)", "-0.36 | -1.10 | 0.135 | 1.984", "0.00 | 0.00 | 0.000 | 1.205", "0.25 | 0.77 | 0.068 | 0.723", "0.50 | 1.55 | 0.279 | 0.340", "0.75 | 2.32 | 0.639 | 0.090", "1.00 | 3.09 | 1.162 | 0.000", "1.32 | 4.07 | 2.068 | 0.160", "1.61 | 4.96 | 3.149 | 0.619", "1.89 | 5.85 | 4.454 | 1.420", "2.18 | 6.75 | (5.983) | 2.622"]}, "host_crystal": {"primitive_cell_Å": ["0.0000 5.0511 0.0000", "-0.0077 0.0000 5.0781", "5.2654 0.0000 -0.0080"], "supercell_matrix": [[-2, 1, -1], [1, -2, -1], [-1, -2, 1]], "nearest_image_Å": 12.5, "means_over_directions_in_r²SCAN": {"optical_permittivity": 4.88, "static_permittivity": 23.6, "mean_longitudinal_optical_phonon_meV": 83}, "masses_of_one_band_and_valley_in_HSE06": {"electron": {"density_of_states": 1.8, "harmonic_mean": 1.8}, "hole": {"density_of_states": 2.5, "harmonic_mean": 1.7}}}, "notes_on_the_results": {"notes_with_values_in_HSE06_unless_they_name_another_method": ["This C_O(+4) lies 0.38 eV above the lowest that was found at that charge, and so is metastable. The level between the two charges' lowest states is at 2.86 eV from the valence band's edge.", "In C_O(+4), C has left its site.", "In C_O(+3), C has left its site."]}, "run_times": ["HSE06 relaxation and search for lower electronic states in our DFT code, 4 runs (144 atoms): 27 to 38 s each on one H100.", "HSE06 in our DFT code: both charges' relaxations, the points of both curves, and the searches for lower electronic states (144 atoms): 197 s on one H100.", "HSE06 relaxation of the perfect supercell, and band edges in the primitive cell, in our DFT code (144 atoms): 24 s on one H200.", "HSE06 electron–phonon couplings with the band edges in our DFT code (144 atoms): 145 s on one H100.", "DD-r²SCAN in our DFT code: both charges' relaxations, the points of both curves, and the searches for lower electronic states (144 atoms): 269 s on one H100.", "DD-r²SCAN relaxation of the perfect supercell, and band edges in the primitive cell, in our DFT code (144 atoms): 24 s on one H200.", "HISS in our DFT code: both charges' relaxations, the points of both curves, and the searches for lower electronic states (144 atoms): 258 s on one H100.", "HISS relaxation of the perfect supercell, and band edges in the primitive cell, in our DFT code (144 atoms): 34 s on one H200.", "r²SCAN in our DFT code: both charges' relaxations, the points of both curves, and the searches for lower electronic states (144 atoms): 1,082 s on 32 vCPUs (Intel Xeon 6975P-C).", "r²SCAN relaxation of the perfect supercell, and band edges in the primitive cell, in our DFT code (144 atoms): 17 s on 32 vCPUs (AMD EPYC)."]}